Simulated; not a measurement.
{"fragment": "AlF2", "formula": "AlF2", "face": "RuAl(110)", "about": "Part of a network of reactions for the thermal atomic layer deposition of RuAl on itself. The slab was cut from the crystal at rev-vdW-DF2's lattice (a = 2.993 Å), and is 6.3 Å thick, with its lowest 50% of atoms held and Al and Ru outermost. In rev-vdW-DF2 its surface energy is 42% above that of the lowest face that was tried, (100), at chemical potentials midway between those of the film's equilibria with its two neighbouring solids. In rev-vdW-DF2's tests of this slab with Cl, CO and an adatom, a finer k-mesh than the energies' moved an energy of adsorption by up to 0.007 eV (0.4%), a wider cell (where the site was the same) by 0.01 eV (0.6%), and more held layers by 0.05 eV (2.7%), where the percentages are of those energies' mean size. The clean slab has no moment in rev-vdW-DF2, but r²SCAN+rVV10 has a magnetic state that is 1 meV an atom lower, which isn't used.", "method": "Plane-wave PAW DFT. rev-vdW-DF2 made the structures and vibrations, from starts that learned potentials proposed, and r²SCAN+rVV10, optB88-vdW and RPBE are single points on those structures. optB88-vdW is close kin to rev-vdW-DF2, so their agreement shows little, and RPBE has no dispersion, so it binds large fragments too weakly. A star marks what is adsorbed. Each fragment is alone in its cell on a clean face, where a film that grows is crowded and rough. Energies are electronic, with no zero-point energy unless they say so. The slab is Al32Ru32, with its lowest 32 atoms held, in a cell of 1.01 nm² by 22.5 Å, with a dipole correction. Its k-mesh is 2×2 shifted for structures and 3×3 for energies, which are extrapolated from a Gaussian smearing of 0.2 eV. Each energy had a search for lower electronic states. rev-vdW-DF2's also tested for a magnet, and the other methods have spin only where it found one. Free molecules and solids were relaxed in rev-vdW-DF2 too, in cells and meshes of their own, and each method has one cutoff for them and the slab. Atoms count as bonded within 1.22 times the sum of their covalent radii plus 0.1 Å, and hollows of different stacking aren't told apart. Wavenumbers are with the slab held still, so by the reduced mass the stretch of a bond to one of its atoms is too low, by up to about half where that atom is much the lighter.", "search": "The learned potential PET-MAD relaxed 112 starts, which were made by docking it at random sites. It then tried 64 changes to the lowest. Another learned potential relaxed 144 more starts. DFT relaxed 4 of the proposed structures.", "known_errors": ["Against 9 binding energies of H, O and small molecules on Ru, Rh and Ir, derived from measurements, the mean absolute error was 0.33 eV (29% of the mean size) in rev-vdW-DF2, 0.49 (43%) in r²SCAN+rVV10, 0.33 (29%) in optB88-vdW and 0.29 (25%) in RPBE. In rev-vdW-DF2, all of them were too strong. RPBE's error is mostly that of NH₃ and two alkanes, which it binds too weakly or not at all. In rev-vdW-DF2, 7 differences between them of over 0.2 eV (0.61 on average) were 25% off, and 100% had the right sign. So rev-vdW-DF2 missed our pass mark (0.2 eV and 25%, with differences under 50% off and 85% right in sign). Trends between faces are barely tested. No measured case had a halogen, a precursor or a large ligand, or was on Mo or a compound.", "In all 26 whole reactions that were checked against tabulated enthalpies (of metal halides, carbonyls and RuO₄), all four methods put the way from the gaseous precursor to the film too far uphill, by a mean 1.6 to 1.9 eV a molecule (47% to 57% of the mean size). Their spread doesn't show this error, and how it's shared among the steps is unknown.", "A random 75 early fragments were searched again, about three times as hard and from another seed. In rev-vdW-DF2 that found a state over 0.1 eV lower (3% of a mean formation energy) in 6 of them, by at most 0.8 eV. The larger ones among them had had about 50 to 65 starts on PET-MAD, where later ones have 112."], "first_starts_that_became_something_else_on_PET-MAD": {"AlF* + F*": 1}, "formation_energy_eV": {"reaction": "Al(solid) + 2 HF(g) → AlF2* + H2(g)", "rev-vdW-DF2": -4.1, "r²SCAN+rVV10": -4.28, "optB88-vdW": -4.36, "RPBE": -3.47, "range": "0.89 eV, 22% of their mean size (0.26 eV without RPBE)", "signs": "agree"}, "in_rev-vdW-DF2": {"bonded": "Al to 2 Al and 2 Ru; F to 1 Al", "bonds_to_the_slab_Å": {"Al1–Ru(s)": [2.54, 2.54], "Al1–Al(s)": [2.71, 2.97], "F3–Al(s)": [1.99]}, "own_bonds_Å": {"Al1–F2": 1.66, "Al1–F3": 1.81}, "bader_charge_e": 0.28, "bader_charges_e": {"Al1": 2.1, "F2": -0.87, "F3": -0.95}, "work_function_eV": {"clean": 4.91, "with_it": 5.6}, "d_band_centre_of_the_bonded_atoms_when_clean_eV": -0.83, "largest_move_of_a_slab_atom_Å": 0.14, "wavenumbers_cm-1": "77 82 119 138 163 201 295 514 816", "poses_and_their_eV_above_it_on_the_structures_mesh": [["Al to 2 Al and 2 Ru; F to 1 Al", 0.0], ["Al to 2 Al and 2 Ru", 0.1], ["Al to 2 Al and 2 Ru; F to 1 Ru", 0.15]], "structure_Å": "Al1 0.00 0.00 1.96; F2 0.57 -0.40 3.47; F3 -1.47 1.04 2.11; Al(s) 1.82 -1.28 -0.01; Al(s) -1.64 1.16 0.14; Ru(s) 1.02 1.19 -0.04; Ru(s) -0.78 -1.36 -0.04"}, "run_times": ["a search for a fragment's poses with the learned potential PET-MAD (67 atoms): 282 s on 16 vCPUs (AMD EPYC).", "relaxations with a learned potential, and not DFT (67 atoms): 16 s on one shared H100.", "rev-vdW-DF2 relaxation of a slab, 5 runs (64 to 67 atoms): 22 to 110 s each on 16 vCPUs (AMD EPYC, Intel Xeon).", "rev-vdW-DF2 single point on a slab, with a search for lower electronic states, 4 runs (64 to 67 atoms): 40 to 566 s each on 16 vCPUs (Intel Xeon).", "r²SCAN+rVV10 single point on a slab, with a search for lower electronic states, 2 runs (64 to 67 atoms): 60 to 167 s each on 16 vCPUs (AMD EPYC, Intel Xeon).", "optB88-vdW single point on a slab, with a search for lower electronic states, 2 runs (64 to 67 atoms): 34 to 61 s each on 16 vCPUs (AMD EPYC, Intel Xeon).", "RPBE single point on a slab, with a search for lower electronic states, 2 runs (64 to 67 atoms): 22 to 30 s each on 16 vCPUs (Intel Xeon).", "rev-vdW-DF2 force constants of an adsorbate by finite differences in the DFT code (67 atoms): 286 s on 16 vCPUs (Intel Xeon)."]}